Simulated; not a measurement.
{"subject": "A step of wet etching: the Si–H bond of SiH–H on an edge of a ten-atom cage cut from silicon and capped with H, as on a (100) face, attacked in water by water, with 3 further water molecules", "context": "The cluster is a free molecule that stands for one site of silicon, with no lattice to hold it. The etchant is met in rinses and every aqueous bath. Clusters and etchants are crossed systematically, so this needn't be a workable etch, and one step's rate isn't a film's etch rate.", "cluster_smiles": "[SiH2]1[SiH]2[SiH2][SiH]3[SiH2][SiH]1[SiH2][SiH]([SiH2]2)[SiH:1]3[H:2]", "etchant_smiles": "[OH2:3]", "numbered_atoms": "1 is the centre, 2 leaves it, and 3 or an atom like it attacks. Protons on N, O, S and halogens are free to move, so the names are of the starting forms.", "total_charge": 0, "method": {"search": "A learned potential (OrbMol-v2), with a correction for the solvent that we fitted to DFT, searched at random for the complexes, intermediates and saddles, with protons passing directly or by way of the other molecules. It kept only paths on which the named etchant breaks the named bond, though a water may bind the centre too, and which leave the cluster's other bonds whole. So an attack by another of the molecules, on another bond or on a capping group may be faster. Most of that search ran on a quicker network that we taught to copy the potential, which then refined the lowest. All structures are closed shells, so no path by way of radicals, or of the solid's own electrons and holes, was searched.", "structures_and_vibrations": "B3LYP-D4 in PySCF, in a C-PCM continuum of water with SMD's radii (but at least 2 Å for metals), then converged the lowest candidates, followed each saddle downhill to both its ends by relaxations in short steps, and gave the vibrations, by differences of its forces. Its basis is def2-SVP on H to F, and def2-TZVP on heavier atoms without the main groups' f functions, with diffuse functions on N, chalcogens and halogens. Every structure, vibration and energy here is from DFT or beyond. ", "energies": "Final energies are single points by PySCF, in the def2-TZVPD basis with density fitting, in SMD's continuum of water at 25 °C, with SMD18's radii for Br and I and at least 2 Å for each metal. Elements past Kr have def2's scalar-relativistic core potentials, and there is no other relativity, no spin–orbit coupling and no counterpoise correction. The second continuum is C-PCM, with 1.2 times the van der Waals radii (1.32 Å for H, and at least 2.4 Å for metals) and no surface tensions. The values in a vacuum are on the same structures. There most ions with two or more negative charges don't bind their last electrons, which only the basis holds in. CCSD(T) is a composite estimate of its basis limit in a vacuum, with ωB97M-V's solvation energy added: Hartree–Fock in quadruple zeta, MP2's correlation extrapolated from triple and quadruple zeta (both by PySCF), and Psi4's DLPNO-CCSD(T) less its local MP2 in triple zeta, with its normal cut-offs, but for a tight one on pairs and looser ones on triples. The bases are jun-cc-pV(n+d)Z for H, B to F and Al to Cl, cc-pwCVnZ for the d block, and aug-cc-pwCVnZ less its highest diffuse shell for the heavier p block, with core potentials from Cu on. The d block's outer cores and the heavier p block's d shells are correlated, and other cores are frozen. On 14 small reactions of ours, the local approximation was 0.014 eV (0.6% of their mean size) from canonical CCSD(T) on average, and at most 0.04 eV (3%), and bound every complex a little too weakly.", "charges_and_bond_orders": "Charges, Wiberg's bond orders (both in intrinsic atomic orbitals) and frontier levels are ωB97M-V's in SMD. Atoms are numbered by their lines in that point's own structure, and angles are in degrees.", "free_energies": "A free energy adds to each method's energy the zero-point and thermal terms of a rigid rotor and harmonic oscillator, with Grimme's free-rotor entropy for soft modes, at 1 mol/L. Each state is the lowest arrangement that was found for it, with no symmetry number or entropy of conformers, so values are for one bond. Changes of conformer and of hydrogen bonds, the moves of protons away from an intermediate's centre or within the reactants' and products' complexes, and a metal's uptake of water are all taken to be fast.", "barriers_and_rates": "The barrier is the largest rise in free energy along the path, from the separate reactants, their complex, or any intermediate that is reached before that rise's top. B3LYP-D4, with estimated thermal terms, judges which minima off the path are so reached. But where such a minimum seemed deep enough to raise the barrier, and its way in lay within about 30 kJ/mol of that top, ωB97M-V at 25 °C settles it for all methods. Every method's barrier is along the path that is lowest by ωB97M-V, which needn't be its own lowest. Rates are Eyring's, with no tunnelling or recrossing. The continuum is that of pure water at 25 °C at every temperature, which is a rough stand-in for a hot or concentrated bath, and its own entropy is counted in the energy. Bringing molecules together costs a gas's entropy here, so a barrier from the separate reactants probably grows too fast with temperature, by roughly 15 kJ/mol in 100 K, and these rates give no reliable activation energy."}, "known_errors": "These calculations missed their check against measurements, in every method. On 31 measured rates of molecules in water, ωB97M-V's barriers are 13 kJ/mol (17%) off on average, which is over a hundredfold in rate. It orders 49 of 53 clearly different pairs of molecules' rates rightly, but its differences are about as far off as the measured ones are large. Against 19 etch rates of Si, Ge and their compounds, each taken as one site's barrier, it's 27 kJ/mol (30%) off, and orders only 16 of 21 clear pairs rightly, so it doesn't predict selectivities. Its 22 activation energies are 30 kJ/mol (51%) too low on average. No molecule tested an oxidation, fluoride's attack on Si, or any bond of Si or Ge but Si–O, and nothing tested HfO₂, ZrO₂, a low-k film or any III–V compound but AlN. For Si–Si and Si–H bonds, ωB97M-V's barriers are 4 kJ/mol (5%) off on average against five etch rates of silicon, in baths with no oxidant. In our own tests, three new searches in place of the one, with an earlier and less thorough way of following them up, moved 102 barriers by 4 kJ/mol (6%) on average, 13 of them by over 10, and by at most 26. Converging and vibrating the structures again in a triple-zeta basis on every atom moved 21 smaller cases' barriers by 1.2 kJ/mol (1.4%) on average, and by at most 4. The forces leave out the grid's response. Adding it, on a finer grid, moved 34 structures' free energies by 0.3 kJ/mol on average (0.4% of a typical barrier), and by at most 3.", "separate_reactants": {"about": "The zero of every level is the cluster alone at 1 mol/L, and the etchant together with its waters at 13.8 mol/L, which is pure water's 55.3 shared among such clusters, each in the continuum.", "cluster": {"centre": "Si10", "centre's_charge": 0.24, "centre's_neighbours": [{"atoms": "Si10–H25", "group": "H, which leaves", "length_ang": 1.49, "bond_order": 0.96, "charge": -0.1}, {"atoms": "Si10–Si4", "group": "SiH(Si)(Si)", "length_ang": 2.348, "bond_order": 0.99, "charge": 0.03, "angle_from_the_leaving_atom": 110}, {"atoms": "Si10–Si8", "group": "SiH(Si)(Si)", "length_ang": 2.347, "bond_order": 0.99, "charge": 0.03, "angle_from_the_leaving_atom": 110}, {"atoms": "Si10–H26", "group": "H", "length_ang": 1.49, "bond_order": 0.96, "charge": -0.1, "angle_from_the_leaving_atom": 108}], "highest_filled_eV": -9.508, "lowest_empty_eV": 0.382}, "etchant_with_its_waters": {"molecules": "4 H₂O", "highest_filled_eV": -11.552}}, "mechanism": "direct: no adduct of the new group was found to lie on the path", "lowest_path_found": [{"point": "the reactants' complex", "molecules": "Si₁₀H₁₆ + 4 H₂O", "free_energy_at_25_C_kJ_per_mol": {"ωB97M-V": 20.6, "PBE0-D3(BJ)": 18.5, "r²SCAN-D4": 20.7, "LC-ωPBE-D3(BJ)": 18.5, "ωB97M-V in C-PCM": 29.8}, "energy_without_thermal_terms_by_ωB97M-V_kJ_per_mol": -23.0, "centre": "Si10", "centre's_charge": 0.24, "centre's_neighbours": [{"atoms": "Si10–H11", "group": "H, which leaves", "length_ang": 1.49, "bond_order": 0.96, "charge": -0.1}, {"atoms": "Si10–Si4", "group": "SiH(Si)(Si)", "length_ang": 2.347, "bond_order": 0.99, "charge": 0.03, "angle_from_the_leaving_atom": 109}, {"atoms": "Si10–Si8", "group": "SiH(Si)(Si)", "length_ang": 2.347, "bond_order": 0.99, "charge": 0.03, "angle_from_the_leaving_atom": 110}, {"atoms": "Si10–H30", "group": "H", "length_ang": 1.485, "bond_order": 0.96, "charge": -0.1, "angle_from_the_leaving_atom": 108}]}, {"point": "saddle 1", "what": "Between the two ends of its descents, Si10–O13 forms, Si10–H11 breaks, H32 moves from O13 to O12, H34 moves from O14 to H11, H35 moves from O15 to O14 and H37 moves from O12 to O15.", "unstable_mode_per_cm": "712i", "that_mode_mostly_changes": ["H11–H34", "O14–H34"], "free_energy_at_25_C_kJ_per_mol": {"ωB97M-V": 134.1, "PBE0-D3(BJ)": 119.8, "r²SCAN-D4": 110.3, "LC-ωPBE-D3(BJ)": 134.2, "ωB97M-V in C-PCM": 144.4}, "energy_without_thermal_terms_by_ωB97M-V_kJ_per_mol": 94.1, "centre": "Si10", "centre's_charge": 0.64, "centre's_neighbours": [{"atoms": "Si10–H11", "group": "H, which leaves", "length_ang": 1.701, "bond_order": 0.4, "charge": -0.3}, {"atoms": "Si10–Si4", "group": "SiH(Si)(Si)", "length_ang": 2.361, "bond_order": 0.92, "charge": 0.01, "angle_from_the_leaving_atom": 85}, {"atoms": "Si10–Si8", "group": "SiH(Si)(Si)", "length_ang": 2.356, "bond_order": 0.92, "charge": -0.0, "angle_from_the_leaving_atom": 88}, {"atoms": "Si10–O13", "group": "OH", "length_ang": 1.727, "bond_order": 0.63, "charge": -0.88, "hydrogen_bonds_accepted": 1, "angle_from_the_leaving_atom": 82}, {"atoms": "Si10–H30", "group": "H", "length_ang": 1.541, "bond_order": 0.77, "charge": -0.25, "angle_from_the_leaving_atom": 173}], "other_changing_bonds": [{"atoms": "H11–H34", "length_ang": 1.091, "bond_order": 0.29}, {"atoms": "O14–H34", "length_ang": 1.135, "bond_order": 0.52}, {"atoms": "O14–H35", "length_ang": 1.045, "bond_order": 0.62}, {"atoms": "O15–H35", "length_ang": 1.483, "bond_order": 0.22}]}, {"point": "the products' complex", "molecules": "Si₁₀H₁₆O + H₂ + 3 H₂O", "free_energy_at_25_C_kJ_per_mol": {"ωB97M-V": -32.7, "PBE0-D3(BJ)": -27.8, "r²SCAN-D4": -35.9, "LC-ωPBE-D3(BJ)": -30.5, "ωB97M-V in C-PCM": -29.6}, "energy_without_thermal_terms_by_ωB97M-V_kJ_per_mol": -58.1, "centre": "Si10", "centre's_charge": 0.73, "centre's_neighbours": [{"atoms": "Si10–H11", "group": "H₂, which leaves", "length_ang": 6.068, "bond_order": 0, "charge": 0.01}, {"atoms": "Si10–Si4", "group": "SiH(Si)(Si)", "length_ang": 2.352, "bond_order": 0.94, "charge": -0.02}, {"atoms": "Si10–Si8", "group": "SiH(Si)(Si)", "length_ang": 2.345, "bond_order": 0.97, "charge": 0.01}, {"atoms": "Si10–O15", "group": "OH", "length_ang": 1.668, "bond_order": 0.76, "charge": -0.89, "hydrogen_bonds_accepted": 1}, {"atoms": "Si10–H30", "group": "H", "length_ang": 1.493, "bond_order": 0.9, "charge": -0.15}], "imaginary_modes_counted_as_real_per_cm": ["12i"]}], "barrier": {"at_25_C_kJ_per_mol": {"ωB97M-V": 134.1, "PBE0-D3(BJ)": 119.8, "r²SCAN-D4": 110.3, "LC-ωPBE-D3(BJ)": 134.2, "ωB97M-V in C-PCM": 144.4}, "range_over_the_methods_kJ_per_mol": 34.1, "that_range_as_percent_of_ωB97M-V's_barrier": 25, "by_ωB97M-V_it_runs": "from the separate reactants to saddle 1", "its_parts_by_ωB97M-V_kJ_per_mol": {"energy_in_a_vacuum": 116.1, "the_continuum": -22.0, "zero_point_energy": -7.2, "thermal_enthalpy": -1.9, "minus_T_times_entropy": 49.1}, "the_same_rise_by_the_structures'_B3LYP-D4_kJ_per_mol": 149.7}, "rates": [{"celsius": 25, "barrier_by_ωB97M-V_kJ_per_mol": 134.1, "log10_of_the_rate_per_second_in_pure_water": {"ωB97M-V": -10.7, "PBE0-D3(BJ)": -8.2, "r²SCAN-D4": -6.5, "LC-ωPBE-D3(BJ)": -10.7, "ωB97M-V in C-PCM": -12.5}}, {"celsius": 80, "barrier_by_ωB97M-V_kJ_per_mol": 143.9, "log10_of_the_rate_per_second_in_pure_water": {"ωB97M-V": -8.4, "PBE0-D3(BJ)": -6.3, "r²SCAN-D4": -4.9, "LC-ωPBE-D3(BJ)": -8.4, "ωB97M-V in C-PCM": -10.0}}, {"celsius": 160, "barrier_by_ωB97M-V_kJ_per_mol": 158.5, "log10_of_the_rate_per_second_in_pure_water": {"ωB97M-V": -6.2, "PBE0-D3(BJ)": -4.4, "r²SCAN-D4": -3.3, "LC-ωPBE-D3(BJ)": -6.2, "ωB97M-V in C-PCM": -7.4}}], "net_reaction": {"about": "That bond's reaction with the neutral reagent, between separate molecules in the continuum with no explicit water, each at 1 mol/L but for water, which is pure. Against eight measured equilibria, ωB97M-V's net reactions are 28 kJ/mol (109%) too favourable for the four in which HF replaces a borate's OH, and 6 (47%) off on average for the rest.", "smiles": "O + [SiH2]1[SiH]2[SiH2][SiH]3[SiH2][SiH]1[SiH2][SiH]([SiH2]2)[SiH2]3 >> O[SiH]1[SiH]2[SiH2][SiH]3[SiH2][SiH]([SiH2]2)[SiH2][SiH]1[SiH2]3 + [H][H]", "free_energy_at_25_C_kJ_per_mol": {"ωB97M-V": -44.1, "PBE0-D3(BJ)": -36.7, "r²SCAN-D4": -48.2, "LC-ωPBE-D3(BJ)": -39.9, "CCSD(T)": -41.1, "ωB97M-V in C-PCM": -51.5}, "energy_without_thermal_terms_by_ωB97M-V_kJ_per_mol": -32.3}, "other_saddles_or_held_points": {"about": "These are the structures' own B3LYP-D4 energies, with no thermal terms, above the reactants' complex. None is on the paths above.", "list": [{"between": ["the reactants' complex", "an adduct"], "is_a_saddle": true, "energy_kJ_per_mol": 95.2, "changing_bonds_ang": ["Si–O 1.88", "O–H 1.56", "O–H 1.15", "O–H 1.02", "O–H 1.28"]}, {"between": ["the products' complex", "an adduct"], "is_a_saddle": true, "energy_kJ_per_mol": 166.4, "changing_bonds_ang": ["Si–H 2.33", "O–H 1.06", "O–H 1.45"]}]}, "starts_in_the_search": 9044, "series": ["Si–H on cages cut from silicon, in which what changes is the site", "SiH–H on an edge of a ten-atom cage cut from silicon and capped with H, as on a (100) face with each etchant"], "structures_ang": {"the separate cluster": ["Si 2.608 -0.470 -0.555", "Si 1.339 -1.629 1.045", "Si -0.480 -2.666 -0.016", "Si -1.821 -1.046 -1.058", "Si -0.543 0.114 -2.649", "Si 1.279 1.159 -1.601", "Si 0.479 2.664 0.014", "Si -0.793 1.516 1.619", "Si 0.545 -0.113 2.651", "Si -2.605 0.468 0.556", "H 3.126 -1.426 -1.574", "H 3.776 0.179 0.103", "H 2.189 -2.660 1.708", "H -1.287 -3.418 0.986", "H 0.016 -3.638 -1.030", "H -2.979 -1.706 -1.727", "H -0.052 -0.833 -3.688", "H -1.392 1.138 -3.322", "H 2.089 1.896 -2.615", "H -0.364 3.701 -0.643", "H 1.624 3.352 0.674", "H -1.299 2.478 2.642", "H -0.253 -0.840 3.678", "H 1.694 0.539 3.339", "H -3.433 -0.253 1.562", "H -3.466 1.494 -0.097"], "the reactants' complex": ["Si 0.355 3.155 -2.660", "Si 1.503 2.134 -0.885", "Si 1.960 -0.096 -1.458", "Si -0.048 -1.248 -1.841", "Si -1.192 -0.216 -3.612", "Si -1.660 2.019 -3.064", "Si -2.987 2.083 -1.129", "Si -1.849 1.059 0.651", "Si 0.158 2.210 1.038", "Si -1.386 -1.171 0.085", "H -2.663 -1.896 -0.167", "O -0.030 -3.656 3.344", "O 2.555 -0.897 2.682", "O 2.020 -3.338 1.530", "O 0.192 -1.005 4.071", "H 1.200 3.132 -3.887", "H 0.071 4.579 -2.327", "H 2.782 2.860 -0.632", "H 2.800 -0.130 -2.688", "H 2.727 -0.753 -0.365", "H 0.247 -2.668 -2.192", "H -2.463 -0.944 -3.884", "H -0.363 -0.268 -4.849", "H -2.386 2.670 -4.193", "H -4.275 1.378 -1.377", "H -3.301 3.498 -0.781", "H -2.696 1.099 1.879", "H 0.881 1.604 2.189", "H -0.137 3.630 1.381", "H -0.691 -1.845 1.211", "H 1.261 -3.539 2.132", "H 0.215 -4.198 4.109", "H 1.027 -0.848 3.561", "H 2.621 -0.198 2.015", "H 2.425 -1.734 2.170", "H 1.630 -3.270 0.646", "H -0.480 -0.470 3.622", "H -0.021 -2.722 3.673"], "saddle 1": ["Si -1.816 -3.232 -1.444", "Si 0.515 -3.476 -1.289", "Si 1.546 -2.014 -2.809", "Si 0.925 0.195 -2.309", "Si -1.404 0.377 -2.518", "Si -2.443 -1.023 -0.944", "Si -1.765 -0.576 1.259", "Si 0.570 -0.731 1.388", "Si 1.192 -2.941 0.895", "Si 1.581 0.775 -0.116", "H 0.139 1.677 -0.080", "O 1.561 2.814 3.043", "O 2.242 2.276 0.425", "O -1.204 3.372 0.444", "O -1.067 3.318 2.966", "H -2.483 -4.175 -0.502", "H -2.268 -3.587 -2.820", "H 0.880 -4.889 -1.606", "H 1.148 -2.393 -4.196", "H 3.025 -2.178 -2.720", "H 1.561 1.096 -3.321", "H -1.862 -0.046 -3.874", "H -1.851 1.786 -2.331", "H -3.929 -0.908 -1.057", "H -2.424 -1.572 2.154", "H -2.238 0.770 1.689", "H 0.993 -0.432 2.793", "H 0.572 -3.906 1.849", "H 2.670 -3.107 1.006", "H 2.974 0.118 -0.163", "H 1.781 1.992 3.510", "H 1.810 2.643 2.101", "H 3.213 2.237 0.464", "H -0.501 2.529 0.157", "H -1.186 3.391 1.489", "H -0.797 4.199 0.129", "H -0.101 3.088 3.079", "H -1.557 2.534 3.261"], "the products' complex": ["Si -2.871 -1.258 2.266", "Si -2.432 0.263 0.530", "Si -0.572 1.564 1.131", "Si 1.299 0.179 1.428", "Si 0.847 -1.338 3.163", "Si -1.013 -2.653 2.601", "Si -0.554 -3.828 0.622", "Si -0.126 -2.321 -1.129", "Si -2.014 -0.961 -1.429", "Si 1.731 -1.010 -0.555", "H -2.626 2.792 -2.395", "O 3.831 1.924 -1.266", "O 0.421 2.018 -2.873", "O 1.929 3.869 -1.524", "O 2.053 0.028 -1.821", "H -4.064 -2.083 1.924", "H -3.174 -0.518 3.523", "H -3.622 1.140 0.330", "H -0.296 2.592 0.092", "H -0.875 2.278 2.404", "H 2.485 1.010 1.789", "H 2.030 -2.213 3.396", "H 0.576 -0.594 4.425", "H -1.300 -3.619 3.702", "H -1.719 -4.684 0.261", "H 0.621 -4.720 0.826", "H 0.158 -3.080 -2.383", "H -1.806 -0.044 -2.582", "H -3.198 -1.813 -1.735", "H 2.906 -1.902 -0.325", "H 4.520 2.072 -1.931", "H 3.224 2.706 -1.336", "H -2.325 3.008 -1.730", "H -0.495 1.965 -2.561", "H 1.507 4.040 -0.669", "H 1.299 3.269 -1.999", "H 0.869 1.220 -2.509", "H 2.778 0.700 -1.661"]}, "run_times": ["search by a learned potential (OrbMol-v2) plus a model of solvation (38 atoms): 755 s on 32 vCPUs (Intel Xeon).", "convergence of saddles, with the descents to their ends, by B3LYP-D4 in C-PCM water, in PySCF, 6 runs (38 atoms): 960 to 5,069 s each on 16 vCPUs (AMD EPYC, Intel Xeon).", "relaxation of the lowest candidates by B3LYP-D4 in C-PCM water, in PySCF, 4 runs (26 to 38 atoms): 52 to 1,417 s each on 16 vCPUs (AMD EPYC, Intel Xeon).", "vibrations by B3LYP-D4 in C-PCM water, in PySCF, 8 runs (26 to 38 atoms): 543 to 1,732 s each on 32 vCPUs (AMD EPYC, Intel Xeon).", "search by a learned potential (OrbMol-v2) plus a model of solvation, 3 runs (12 to 27 atoms): 37 to 287 s each on 16 vCPUs (AMD EPYC).", "relaxation of the lowest candidates by B3LYP-D4 in C-PCM water, in PySCF, 3 runs (2 to 12 atoms): 12 to 133 s each on 4 vCPUs (AMD EPYC).", "vibrations by B3LYP-D4 in C-PCM water, in PySCF, 3 runs (2 to 12 atoms): 4 to 235 s each on 4 vCPUs (AMD EPYC, Intel Xeon).", "search by a learned potential (OrbMol-v2) plus a model of solvation, 2 runs (2 to 3 atoms): 10 to 13 s each on 4 vCPUs (AMD EPYC).", "def2-TZVPD single points in PySCF, in four functionals in SMD water, and in ωB97M-V also in C-PCM and a vacuum, 4 runs (27 to 38 atoms): 688 to 1,870 s each on 8 vCPUs (AMD EPYC, Intel Xeon).", "def2-TZVPD single points in PySCF, in four functionals in SMD water, and in ωB97M-V also in C-PCM and a vacuum, 4 runs (2 to 26 atoms): 5 to 874 s each on 4 vCPUs (AMD EPYC)."]}